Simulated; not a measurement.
{"formula": "NiIr2Zn", "space_group": "C2/m", "property": "Mössbauer parameters", "of": {"nucleus": "193Ir"}, "method": {"name": "r²SCAN", "program": "dft", "known_error": "These runs use the DFT code's usual PAW data, as the ground state did."}, "notes": ["The hyperfine field rests on the calculated magnetic order, leaves out its orbital and dipolar parts, which can be as large, and isn't given as a value. It has hardly been tested at this nucleus, and may be several times off.", "Spin–orbit coupling is left out, which can move the gradients at and beside Ir. In our tests it moved some heavy elements' by next to nothing, and Bi's in Bi₂Se₃ by over half.", "The gradients are those of the magnetic state, whose order, uneven filling of the orbitals or slight distortion can give a site a gradient or an asymmetry that the structure's symmetry forbids.", "The remaining notes are on the crystal's structure and ground state.", "r²SCAN can give a metal moments that are too large, or that the real one lacks, and can choose the wrong order."], "values": {"sites": {"Ir": {"isomer_shift_mm_per_s": 0.22, "quadrupole_splitting_mm_per_s": 0.93, "Vzz_1e21_V_per_m2": 6.01, "asymmetry": 0.02, "Vzz_axis": "at 37° to its shortest bond (to Ni)", "contact_hyperfine_field_T": null}}}, "structure": {"cell": {"a": 8.559, "b": 2.704, "c": 4.665, "beta": 100.88}, "sites": [["Ni", "2a", 0, 0, 0], ["Ir", "4i", 0.2521, 0, 0.7553], ["Zn", "2d", 0, 0.5, 0.5]], "relaxed_in": "r²SCAN", "starting_structure": "a calculated one from the Alexandria database"}, "ground_state": {"method": "r²SCAN", "program": "dft", "energy_above_hull_meV_per_atom": 37, "magnetic_order": "ferromagnetic"}, "notes_on_the_results": {"notes": ["The parameters are for atoms at rest. Velocities are for the γ ray of 73 keV. The splitting has the sign of eQVzz, for the ground level's tabulated quadrupole moment Q of +751 mb (Stone, IAEA, INDC(NDS)-0833, 2021).", "At Ir the calculation gives a contact hyperfine field of −17.4 T, counted as positive along the crystal's net spin moment.", "By Löwdin's projections in the DFT code, Ir's d orbitals hold 8.11 electrons, and dxy + dx²−y² − (dxz + dyz)/2 − dz² is −0.33, with z along the axis of Vzz. These counts move charge from anions to cations, so they compare only between sites with like neighbours, and to about 0.03 electron. A positive imbalance makes Vzz more positive, but uneven p orbitals, which aren't counted, often outweigh it.", "The isomer shift is against Ir metal, from the density at the nucleus by a straight line that is fitted to the measured shifts of 7 sites. So few sites make the known error itself unsure, and five of them are complex ions, which we calculated in salts of our own choice."]}, "run_times": {"this_property": ["r²SCAN single point with electric field gradients (4 atoms, 20,280 k-points, spin-polarised): 1.9 min on 16 vCPUs (Intel Xeon).", "r²SCAN single point with electric field gradients on a coarser k-mesh as a check (4 atoms, 8,192 k-points, spin-polarised): 1.8 min on 16 vCPUs (Intel Xeon).", "r²SCAN single point (4 atoms, 4,320 k-points, spin-polarised): 72 s on 16 vCPUs (AMD EPYC).", "Together these used 77 vCPU-minutes."]}}